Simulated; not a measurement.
{"pair": "Al–W", "atomic_numbers": [13, 74], "series": ["Short-range repulsion between Al and another atom", "Short-range repulsion between W and another atom"], "about": "The energy of two neutral atoms as they're pushed together, over that of the separate atoms in the same method. It sets how an ion scatters and slows in plasma etching, sputtering and implantation. Each value is that of the lowest electronic state found with the nuclei at rest. A real collision can be too fast to stay in that state, and can eject electrons, and in a solid the neighbours change the last few eV.", "method": "All-electron calculations in PySCF, spin-unrestricted, with scalar relativity (spin-free X2C), Gaussian nuclei, density fitting and no spin–orbit coupling. The basis is Dyall's uncontracted all-electron triple-zeta one, to which we added even-tempered diffuse functions, and d and f functions in its gaps. It has no counterpoise correction. Of the functionals, r²SCAN is the main one, and only ωB97M-V has a term for dispersion.", "search": "At each distance r²SCAN searched the spins and the numbers of filled σ, π, δ and φ orbitals, in the like double-zeta basis, with real orbitals and the symmetry C2v. It moved one electron at a time, tried the neighbouring distances' configurations and orbitals, and tried opposite spins on the two atoms. The other methods ranked up to twelve of its configurations within 2 eV of its lowest, in that basis. Its own lowest few and each of theirs were then run in the triple-zeta basis, where each method gives its lowest. They all start from r²SCAN's orbitals, so they can miss a state that it puts higher or lacks, as where Hartree–Fock would part the two spins further, or slide into another of the same symmetry. No solution's stability was tested, so one may be a saddle point, and too high. For each free atom, up to eight within 2 eV were run in every method. A d-block atom was also run from every high-spin filling of its s and d orbitals, and of their hybrids. Under about 100 eV, Hartree–Fock then made a like search of its own for the pair, and gives the lower of its two results. MP2 and CCSD(T) weren't run on that search's states.", "correlated_methods": "CCSD(T) is unrestricted MP2 in the triple-zeta basis, plus the difference between CCSD(T) and MP2 in the double-zeta one, without its highest empty orbitals. For the pair it's the lowest over the configurations that are lowest in r²SCAN, ωB97M-V or MP2. A run with an amplitude over 0.6 has broken down, and isn't counted, for the pair or for an atom. CCSD(T) also needs the same Hartree–Fock determinant in both bases. So under 100 eV it isn't given where a jump in the difference between their MP2 correlation energies suggests otherwise, as at about 0.2% of points. MP2 and CCSD(T) correlate the outer 29 of the 87 electrons, and are given only at distances where a gap still lies between those and the rest. In MP2 tests of four heavy pairs that freeze shallow shells, that raised the repulsion by up to 4% at 20 to 110 eV, and by up to 16% at a few eV.", "formulas": "ZBL, Kr–C and Molière aren't calculations of this pair. They're the general screened Coulomb formulas that simulators of sputtering and implantation use, with the last two on Firsov's screening length, as in SDTrimSP's manual (Mutzke et al., report IPP 2019-02).", "numerical_checks": "A sample of 89 pairs was searched again, about twice as widely. Atoms with open d shells are the hardest to search, and there is one such atom in 39 of those pairs, and two in 14. Of the sample's 1845 distances, the second search was over 0.05 eV lower at 5 (at worst by 0.08 eV, for Mg–La at 2.2 Å, or 4% of its energy of 2.11 eV), and the first at 4 (at worst by 0.12 eV, for Br–Zr at 2 Å, or 7.1% of its energy of -1.67 eV). At 24 test geometries of 12 pairs, a much finer grid, exact integrals on the same density, and dropping fewer nearly dependent functions each moved r²SCAN's repulsion by at most 0.004 eV, and at most 0.7%.", "lab_check": "This sort of pair hasn't been checked against measurements, which we have only for pairs of noble gases. Pairs of noble gases missed our check against 26 curves of 14 pairs, which were fitted to the scattering of fast beams between 1954 and 1974, and mostly come from one review (Leonas, Sov. Phys. Usp. 15, 266 (1973)). At the middles of those curves, from 0.4 to 78 eV, r²SCAN's closest approach is off by a mean 5.4% (the mark was 5%, the signed mean is +3.7% and the worst 13%), CCSD(T)'s by 5.4% and the ZBL formula's by 9.7%. In its changes between pairs, of a mean 0.61 Å, r²SCAN is off by 21% (the mark was a third), with the right sign in 219 of the 222 over 0.1 Å.", "doubts": ["All the methods lack spin–orbit coupling, which is strong in W. In rough tests of six pairs with W, Pt, Pb or Bi (smeared r²SCAN without spin, in the double-zeta basis), it raised the repulsion by 8 to 48% at 2 to 5 eV, and moved it by up to 5% near 35 eV, and by at most 0.6% over 200 eV. So the last few eV are probably too low, and the free atom's spin needn't be the real one's."], "free_atoms_in_r²SCAN": {"Al": {"spin": 1, "highest_filled_level_eV": -3.33}, "W": {"spin": 6, "highest_filled_level_eV": -4.3}}, "energies_eV": [{"distance_Å": 0.25, "r²SCAN": 9069.5, "LDA": 9055.3, "PBE0": 9066.8, "ωB97M-V": 9069.7, "Hartree–Fock": 9072.7, "MP2": 9076.8, "CCSD(T)": 9075.9, "ZBL": 9822.0, "Kr–C": 9233.5, "Molière": 9321.7}, {"distance_Å": 0.3, "r²SCAN": 5757.3, "LDA": 5746.2, "PBE0": 5755.2, "ωB97M-V": 5757.3, "Hartree–Fock": 5759.0, "MP2": 5763.6, "CCSD(T)": 5762.7, "ZBL": 6349.6, "Kr–C": 5972.5, "Molière": 6268.4}, {"distance_Å": 0.35, "r²SCAN": 3845.7, "LDA": 3835.8, "PBE0": 3844.2, "ωB97M-V": 3845.8, "Hartree–Fock": 3848.9, "ZBL": 4285.9, "Kr–C": 4025.1, "Molière": 4409.4}, {"distance_Å": 0.4, "r²SCAN": 2675.6, "LDA": 2666.6, "PBE0": 2674.5, "ωB97M-V": 2675.9, "Hartree–Fock": 2680.1, "ZBL": 2992.3, "Kr–C": 2799.5, "Molière": 3200.5}, {"distance_Å": 0.45, "r²SCAN": 1910.6, "LDA": 1902.5, "PBE0": 1909.7, "ωB97M-V": 1911.1, "Hartree–Fock": 1915.5, "ZBL": 2146.5, "Kr–C": 1997.1, "Molière": 2375.8}, {"distance_Å": 0.5, "r²SCAN": 1383.6, "LDA": 1376.6, "PBE0": 1383.0, "ωB97M-V": 1384.1, "Hartree–Fock": 1388.3, "ZBL": 1574.2, "Kr–C": 1455.0, "Molière": 1793.0}, {"distance_Å": 0.6, "r²SCAN": 755.4, "LDA": 749.8, "PBE0": 755.0, "ωB97M-V": 755.6, "Hartree–Fock": 759.0, "MP2": 757.8, "CCSD(T)": 757.9, "ZBL": 891.9, "Kr–C": 812.6, "Molière": 1057.6}, {"distance_Å": 0.7, "r²SCAN": 443.4, "LDA": 438.7, "PBE0": 443.3, "ωB97M-V": 443.7, "Hartree–Fock": 447.3, "MP2": 445.0, "CCSD(T)": 445.2, "ZBL": 532.4, "Kr–C": 478.2, "Molière": 644.1}, {"distance_Å": 0.8, "r²SCAN": 276.7, "LDA": 272.4, "PBE0": 276.8, "ωB97M-V": 277.0, "Hartree–Fock": 281.9, "MP2": 278.5, "CCSD(T)": 278.6, "ZBL": 330.4, "Kr–C": 292.6, "Molière": 401.0}, {"distance_Å": 0.9, "r²SCAN": 177.9, "LDA": 174.0, "PBE0": 178.0, "ωB97M-V": 178.1, "Hartree–Fock": 183.8, "MP2": 179.1, "CCSD(T)": 179.6, "ZBL": 211.3, "Kr–C": 184.3, "Molière": 253.8}, {"distance_Å": 1.0, "r²SCAN": 114.7, "LDA": 111.5, "PBE0": 115.0, "ωB97M-V": 115.0, "Hartree–Fock": 120.4, "MP2": 115.7, "CCSD(T)": 116.1, "ZBL": 138.6, "Kr–C": 118.7, "Molière": 162.6}, {"distance_Å": 1.1, "r²SCAN": 73.83, "LDA": 71.05, "PBE0": 74.03, "ωB97M-V": 73.98, "Hartree–Fock": 78.36, "MP2": 74.48, "CCSD(T)": 74.96, "ZBL": 92.79, "Kr–C": 77.7, "Molière": 105.3}, {"distance_Å": 1.2, "r²SCAN": 47.42, "LDA": 45.16, "PBE0": 47.62, "ωB97M-V": 47.54, "Hartree–Fock": 51.5, "MP2": 47.89, "CCSD(T)": 48.3, "ZBL": 63.31, "Kr–C": 51.52, "Molière": 68.73}, {"distance_Å": 1.3, "r²SCAN": 30.75, "LDA": 28.82, "PBE0": 30.98, "ωB97M-V": 30.83, "Hartree–Fock": 34.57, "MP2": 31.08, "CCSD(T)": 31.43, "ZBL": 43.94, "Kr–C": 34.5, "Molière": 45.18}, {"distance_Å": 1.4, "r²SCAN": 20.12, "LDA": 18.4, "PBE0": 20.38, "ωB97M-V": 20.21, "Hartree–Fock": 23.84, "MP2": 20.39, "CCSD(T)": 20.66, "ZBL": 30.97, "Kr–C": 23.29, "Molière": 29.87}, {"distance_Å": 1.5, "r²SCAN": 13.16, "LDA": 11.59, "PBE0": 13.43, "ωB97M-V": 13.27, "Hartree–Fock": 16.91, "MP2": 13.4, "CCSD(T)": 13.59, "ZBL": 22.15, "Kr–C": 15.83, "Molière": 19.86}, {"distance_Å": 1.6, "r²SCAN": 8.51, "LDA": 7.035, "PBE0": 8.753, "ωB97M-V": 8.629, "Hartree–Fock": 11.69, "MP2": 8.825, "CCSD(T)": 8.868, "ZBL": 16.04, "Kr–C": 10.81, "Molière": 13.26}, {"distance_Å": 1.8, "r²SCAN": 2.886, "LDA": 1.79, "PBE0": 3.158, "ωB97M-V": 3.089, "Hartree–Fock": 5.476, "MP2": 3.325, "CCSD(T)": 3.17, "ZBL": 8.717, "Kr–C": 5.113, "Molière": 5.975}, {"distance_Å": 2.0, "r²SCAN": 0.083, "LDA": -0.855, "PBE0": 0.256, "ωB97M-V": 0.396, "Hartree–Fock": 2.33, "MP2": 0.41, "CCSD(T)": 0.344, "ZBL": 4.927, "Kr–C": 2.451, "Molière": 2.727}, {"distance_Å": 2.2, "r²SCAN": -1.151, "LDA": -2.075, "PBE0": -1.027, "ωB97M-V": -1.283, "Hartree–Fock": 0.774, "MP2": -1.469, "CCSD(T)": -1.328, "ZBL": 2.873, "Kr–C": 1.187, "Molière": 1.257}, {"distance_Å": 2.4, "r²SCAN": -1.78, "LDA": -2.773, "PBE0": -1.777, "ωB97M-V": -2.018, "Hartree–Fock": -0.015, "MP2": -2.146, "CCSD(T)": -2.085, "ZBL": 1.718, "Kr–C": 0.58, "Molière": 0.584}], "closest_approach": {"about": "The turning point of a head-on collision with that energy in the centre-of-mass frame, by interpolating each method's energies.", "values": [{"energy_eV": 1, "distance_Å": {"r²SCAN": 1.916, "LDA": 1.847, "PBE0": 1.932, "ωB97M-V": 1.945, "Hartree–Fock": 2.165, "MP2": 1.951, "CCSD(T)": 1.942, "ZBL": 2.619, "Kr–C": 2.248, "Molière": 2.26}, "formulas'_errors_in_%_of_r²SCAN's_distance": {"ZBL": 36.7, "Kr–C": 17.3, "Molière": 17.9}, "of_the_methods_but_Hartree–Fock": {"spread_in_%_of_r²SCAN's_distance": 5.5, "against_ZBL": "all stop the atoms closer together"}}, {"energy_eV": 3, "distance_Å": {"r²SCAN": 1.794, "LDA": 1.74, "PBE0": 1.808, "ωB97M-V": 1.805, "Hartree–Fock": 1.945, "MP2": 1.817, "CCSD(T)": 1.809, "ZBL": 2.184, "Kr–C": 1.945, "Molière": 1.976}, "formulas'_errors_in_%_of_r²SCAN's_distance": {"ZBL": 21.7, "Kr–C": 8.4, "Molière": 10.1}, "of_the_methods_but_Hartree–Fock": {"spread_in_%_of_r²SCAN's_distance": 4.3, "against_ZBL": "all stop the atoms closer together"}}, {"energy_eV": 10, "distance_Å": {"r²SCAN": 1.564, "LDA": 1.531, "PBE0": 1.57, "ωB97M-V": 1.566, "Hartree–Fock": 1.642, "MP2": 1.57, "CCSD(T)": 1.573, "ZBL": 1.754, "Kr–C": 1.621, "Molière": 1.67}, "formulas'_errors_in_%_of_r²SCAN's_distance": {"ZBL": 12.1, "Kr–C": 3.6, "Molière": 6.8}, "of_the_methods_but_Hartree–Fock": {"spread_in_%_of_r²SCAN's_distance": 2.7, "against_ZBL": "all stop the atoms closer together"}}, {"energy_eV": 30, "distance_Å": {"r²SCAN": 1.306, "LDA": 1.291, "PBE0": 1.308, "ωB97M-V": 1.306, "Hartree–Fock": 1.337, "MP2": 1.308, "CCSD(T)": 1.311, "ZBL": 1.409, "Kr–C": 1.335, "Molière": 1.399}, "formulas'_errors_in_%_of_r²SCAN's_distance": {"ZBL": 7.9, "Kr–C": 2.3, "Molière": 7.1}, "of_the_methods_but_Hartree–Fock": {"spread_in_%_of_r²SCAN's_distance": 1.5, "against_ZBL": "all stop the atoms closer together"}}, {"energy_eV": 100, "distance_Å": {"r²SCAN": 1.031, "LDA": 1.024, "PBE0": 1.032, "ωB97M-V": 1.032, "Hartree–Fock": 1.043, "MP2": 1.033, "CCSD(T)": 1.034, "ZBL": 1.081, "Kr–C": 1.04, "Molière": 1.112}, "formulas'_errors_in_%_of_r²SCAN's_distance": {"ZBL": 4.8, "Kr–C": 0.8, "Molière": 7.8}, "of_the_methods_but_Hartree–Fock": {"spread_in_%_of_r²SCAN's_distance": 1.0, "against_ZBL": "all stop the atoms closer together"}}, {"energy_eV": 300, "distance_Å": {"r²SCAN": 0.782, "LDA": 0.779, "PBE0": 0.782, "ωB97M-V": 0.782, "Hartree–Fock": 0.786, "MP2": 0.784, "CCSD(T)": 0.784, "ZBL": 0.821, "Kr–C": 0.795, "Molière": 0.863}, "formulas'_errors_in_%_of_r²SCAN's_distance": {"ZBL": 5.0, "Kr–C": 1.6, "Molière": 10.3}, "of_the_methods_but_Hartree–Fock": {"spread_in_%_of_r²SCAN's_distance": 0.6, "against_ZBL": "all stop the atoms closer together"}}, {"energy_eV": 1000, "distance_Å": {"r²SCAN": 0.552, "LDA": 0.551, "PBE0": 0.552, "ωB97M-V": 0.552, "Hartree–Fock": 0.553, "ZBL": 0.579, "Kr–C": 0.563, "Molière": 0.611}, "formulas'_errors_in_%_of_r²SCAN's_distance": {"ZBL": 4.9, "Kr–C": 2.0, "Molière": 10.7}, "of_the_methods_but_Hartree–Fock": {"spread_in_%_of_r²SCAN's_distance": 0.2, "against_ZBL": "all stop the atoms closer together"}}, {"energy_eV": 3000, "distance_Å": {"r²SCAN": 0.3838, "LDA": 0.3833, "PBE0": 0.3837, "ωB97M-V": 0.3838, "Hartree–Fock": 0.384, "ZBL": 0.3996, "Kr–C": 0.3902, "Molière": 0.4106}, "formulas'_errors_in_%_of_r²SCAN's_distance": {"ZBL": 4.1, "Kr–C": 1.7, "Molière": 7.0}, "of_the_methods_but_Hartree–Fock": {"spread_in_%_of_r²SCAN's_distance": 0.1, "against_ZBL": "all stop the atoms closer together"}}]}, "momentum_transfer_cross_section": {"about": "The classical scattering integral of 1 − cos θ over the impact area, at that energy in the centre-of-mass frame, by our own quadrature. A calculated curve counts only where it's positive, so the pair's attraction is left out. The nuclear stopping is the energy that the moving atom loses to one at rest, integrated over the impact area, and so is that area times half its loss in a head-on collision. It's for the elements' mean masses, and leaves out electronic stopping.", "values": [{"energy_eV": 100, "area_Å²": {"r²SCAN": 3.89, "LDA": 3.84, "PBE0": 3.9, "ωB97M-V": 3.89, "Hartree–Fock": 3.99, "MP2": 3.9, "CCSD(T)": 3.92, "ZBL": 4.31, "Kr–C": 3.97, "Molière": 4.48}, "formulas'_errors_in_%_of_r²SCAN's_area": {"ZBL": 10.8, "Kr–C": 2.0, "Molière": 14.9}, "nuclear_stopping": {"Al on W": {"energy_in_the_laboratory_eV": 115, "eV_Å²": {"r²SCAN": 99.7, "ZBL": 110.0}}, "W on Al": {"energy_in_the_laboratory_eV": 781, "eV_Å²": {"r²SCAN": 679.0, "ZBL": 752.0}}}}, {"energy_eV": 300, "area_Å²": {"r²SCAN": 2.36, "LDA": 2.33, "PBE0": 2.36, "ωB97M-V": 2.36, "Hartree–Fock": 2.39, "MP2": 2.36, "CCSD(T)": 2.37, "ZBL": 2.56, "Kr–C": 2.4, "Molière": 2.8}, "formulas'_errors_in_%_of_r²SCAN's_area": {"ZBL": 8.7, "Kr–C": 1.7, "Molière": 18.7}, "nuclear_stopping": {"Al on W": {"energy_in_the_laboratory_eV": 344, "eV_Å²": {"r²SCAN": 181.0, "ZBL": 197.0}}, "W on Al": {"energy_in_the_laboratory_eV": 2344, "eV_Å²": {"r²SCAN": 1230.0, "ZBL": 1340.0}}}}, {"energy_eV": 1000, "area_Å²": {"r²SCAN": 1.2, "LDA": 1.2, "PBE0": 1.2, "ωB97M-V": 1.2, "Hartree–Fock": 1.21, "ZBL": 1.33, "Kr–C": 1.25, "Molière": 1.49}, "formulas'_errors_in_%_of_r²SCAN's_area": {"ZBL": 10.3, "Kr–C": 4.1, "Molière": 23.5}, "nuclear_stopping": {"Al on W": {"energy_in_the_laboratory_eV": 1147, "eV_Å²": {"r²SCAN": 308.0, "ZBL": 340.0}}, "W on Al": {"energy_in_the_laboratory_eV": 7814, "eV_Å²": {"r²SCAN": 2100.0, "ZBL": 2310.0}}}}, {"energy_eV": 3000, "area_Å²": {"r²SCAN": 0.609, "LDA": 0.608, "PBE0": 0.609, "ωB97M-V": 0.609, "Hartree–Fock": 0.61, "ZBL": 0.662, "Kr–C": 0.63, "Molière": 0.723}, "formulas'_errors_in_%_of_r²SCAN's_area": {"ZBL": 8.7, "Kr–C": 3.4, "Molière": 18.7}, "nuclear_stopping": {"Al on W": {"energy_in_the_laboratory_eV": 3440, "eV_Å²": {"r²SCAN": 468.0, "ZBL": 508.0}}, "W on Al": {"energy_in_the_laboratory_eV": 23441, "eV_Å²": {"r²SCAN": 3190.0, "ZBL": 3460.0}}}}]}, "electronic_states": {"about": "In r²SCAN. The screening is the energy as a share of the bare nuclei's repulsion. The spin is the excess of electrons with one spin over those with the other, or 2S. Where S² is well over S(S + 1), the determinant mixes several spin states, and its spin needn't be the true ground state's. Other methods' spins are given where their lowest configuration's differs. A dipole is positive if the second atom's end is. The next configuration's energy is over the lowest's, and is given only where one that was run lies within 1 eV. It has to differ in its numbers of σ, π, δ or φ electrons, or of doubly filled orbitals.", "values": [{"distance_Å": 0.25, "screening": 0.164, "electrons": "32 σ, 35 π, 16 δ, 4 φ", "spin": 1, "S²": 0.77, "highest_filled_level_eV": -4.73, "dipole_D": 1.84, "starts_tried": 9}, {"distance_Å": 0.3, "screening": 0.125, "electrons": "32 σ, 35 π, 16 δ, 4 φ", "spin": 1, "S²": 0.76, "highest_filled_level_eV": -4.98, "dipole_D": 1.08, "starts_tried": 8}, {"distance_Å": 0.35, "screening": 0.0972, "electrons": "32 σ, 35 π, 16 δ, 4 φ", "spin": 1, "S²": 0.76, "highest_filled_level_eV": -5.27, "dipole_D": 0.71, "starts_tried": 6}, {"distance_Å": 0.4, "screening": 0.0773, "electrons": "32 σ, 35 π, 16 δ, 4 φ", "spin": 1, "S²": 0.76, "highest_filled_level_eV": -5.62, "dipole_D": -0.29, "next_configuration_eV": 0.22, "starts_tried": 11}, {"distance_Å": 0.45, "screening": 0.0621, "electrons": "31 σ, 36 π, 16 δ, 4 φ", "spin": 1, "S²": 0.75, "highest_filled_level_eV": -4.79, "dipole_D": 2.68, "next_configuration_eV": 0.73, "starts_tried": 12}, {"distance_Å": 0.5, "screening": 0.0499, "electrons": "32 σ, 35 π, 16 δ, 4 φ", "spin": 1, "S²": 1.12, "highest_filled_level_eV": -4.9, "dipole_D": 1.31, "next_configuration_eV": 0.36, "starts_tried": 16}, {"distance_Å": 0.6, "screening": 0.0327, "electrons": "32 σ, 35 π, 16 δ, 4 φ", "spin": 1, "S²": 0.81, "highest_filled_level_eV": -4.04, "dipole_D": 3.63, "spin_in_other_methods": {"Hartree–Fock": 3, "MP2": 3, "CCSD(T)": 3}, "next_configuration_eV": 0.17, "starts_tried": 14}, {"distance_Å": 0.7, "screening": 0.0224, "electrons": "32 σ, 35 π, 16 δ, 4 φ", "spin": 1, "S²": 0.78, "highest_filled_level_eV": -3.72, "dipole_D": 3.75, "spin_in_other_methods": {"PBE0": 3, "Hartree–Fock": 3, "MP2": 3, "CCSD(T)": 3}, "next_configuration_eV": 0.1, "starts_tried": 16}, {"distance_Å": 0.8, "screening": 0.016, "electrons": "32 σ, 35 π, 16 δ, 4 φ", "spin": 1, "S²": 0.87, "highest_filled_level_eV": -3.69, "dipole_D": 2.67, "spin_in_other_methods": {"Hartree–Fock": 3, "MP2": 3}, "next_configuration_eV": 0.29, "starts_tried": 19}, {"distance_Å": 0.9, "screening": 0.0116, "electrons": "32 σ, 35 π, 16 δ, 4 φ", "spin": 1, "S²": 0.77, "highest_filled_level_eV": -3.87, "dipole_D": 1.58, "spin_in_other_methods": {"Hartree–Fock": 3}, "next_configuration_eV": 0.55, "starts_tried": 16}, {"distance_Å": 1.0, "screening": 0.00828, "electrons": "32 σ, 36 π, 15 δ, 4 φ", "spin": 1, "S²": 0.77, "highest_filled_level_eV": -4.18, "dipole_D": 1.12, "next_configuration_eV": 0.75, "starts_tried": 16}, {"distance_Å": 1.1, "screening": 0.00586, "electrons": "33 σ, 36 π, 14 δ, 4 φ", "spin": 3, "S²": 3.77, "highest_filled_level_eV": -4.07, "dipole_D": 2.16, "spin_in_other_methods": {"LDA": 1, "ωB97M-V": 1, "MP2": 1, "CCSD(T)": 1}, "next_configuration_eV": 0.07, "starts_tried": 20}, {"distance_Å": 1.2, "screening": 0.00411, "electrons": "33 σ, 36 π, 14 δ, 4 φ", "spin": 3, "S²": 3.77, "highest_filled_level_eV": -4.18, "dipole_D": 2.43, "next_configuration_eV": 0.72, "starts_tried": 17}, {"distance_Å": 1.3, "screening": 0.00289, "electrons": "33 σ, 36 π, 14 δ, 4 φ", "spin": 3, "S²": 3.77, "highest_filled_level_eV": -4.32, "dipole_D": 2.6, "starts_tried": 16}, {"distance_Å": 1.4, "screening": 0.00203, "electrons": "33 σ, 36 π, 14 δ, 4 φ", "spin": 3, "S²": 3.77, "highest_filled_level_eV": -4.48, "dipole_D": 2.46, "starts_tried": 16}, {"distance_Å": 1.5, "screening": 0.00143, "electrons": "33 σ, 36 π, 14 δ, 4 φ", "spin": 3, "S²": 3.77, "highest_filled_level_eV": -4.19, "dipole_D": 2.05, "next_configuration_eV": 0.6, "starts_tried": 15}, {"distance_Å": 1.6, "screening": 0.000983, "electrons": "33 σ, 36 π, 14 δ, 4 φ", "spin": 3, "S²": 3.78, "highest_filled_level_eV": -3.92, "dipole_D": 1.59, "spin_in_other_methods": {"Hartree–Fock": 5}, "next_configuration_eV": 0.18, "starts_tried": 20}, {"distance_Å": 1.8, "screening": 0.000375, "electrons": "34 σ, 36 π, 13 δ, 4 φ", "spin": 3, "S²": 3.8, "highest_filled_level_eV": -4.61, "dipole_D": 0.94, "spin_in_other_methods": {"Hartree–Fock": 5, "MP2": 5}, "next_configuration_eV": 0.13, "starts_tried": 26}, {"distance_Å": 2.0, "screening": 1.2e-05, "electrons": "34 σ, 35 π, 14 δ, 4 φ", "spin": 5, "S²": 8.86, "highest_filled_level_eV": -4.15, "dipole_D": 0.99, "next_configuration_eV": 0.25, "starts_tried": 21}, {"distance_Å": 2.2, "screening": -0.000183, "electrons": "34 σ, 35 π, 14 δ, 4 φ", "spin": 5, "S²": 8.99, "highest_filled_level_eV": -3.8, "dipole_D": 1.13, "spin_in_other_methods": {"Hartree–Fock": 7}, "next_configuration_eV": 0.1, "starts_tried": 20}, {"distance_Å": 2.4, "screening": -0.000308, "electrons": "35 σ, 34 π, 14 δ, 4 φ", "spin": 5, "S²": 8.78, "highest_filled_level_eV": -4.13, "dipole_D": 1.09, "spin_in_other_methods": {"Hartree–Fock": 7}, "next_configuration_eV": 0.27, "starts_tried": 20}]}, "convergence_with_the_basis": [{"distance_Å": 0.4, "r²SCAN_eV": {"double_zeta": 2704.7, "triple_zeta": 2675.6, "quadruple_zeta": 2671.6}, "triple_over_quadruple_in_%": 0.1}, {"distance_Å": 0.8, "r²SCAN_eV": {"double_zeta": 280.8, "triple_zeta": 276.7, "quadruple_zeta": 276.0}, "triple_over_quadruple_in_%": 0.3}, {"distance_Å": 1.3, "r²SCAN_eV": {"double_zeta": 31.09, "triple_zeta": 30.75, "quadruple_zeta": 30.64}, "triple_over_quadruple_in_%": 0.4}, {"distance_Å": 1.8, "r²SCAN_eV": {"double_zeta": 2.956, "triple_zeta": 2.886, "quadruple_zeta": 2.866}, "triple_over_quadruple_in_%": 0.7}], "against_VASP": {"about": "How close VASP's PAW files can come. These are other runs than those above: r²SCAN without spin and with Fermi smearing of 0.3 eV, for the pair and its atoms, so that both codes treat spin and occupations alike. The values are free energies. VASP had its PBE-made files, a cubic box of 11 Å and the stated cutoff. Its error is against PySCF with all electrons, and includes those of its frozen cores, its overlapping spheres, its cutoff and its box, and that of PySCF's basis. The box's reached 3.5% in tests with Cs, at 3 eV. VASP's error is given as a percentage only where the all-electron repulsion is over 3 eV. A null is a run that didn't converge or finish, as VASP's may not where its spheres overlap far.", "values": [{"distance_Å": 0.9, "all_electrons_eV": 175.3, "VASP_eV": {"Al and W at 400 eV": 46.83, "Al and W_sv at 400 eV": 82.56, "Al_sv_GW and W_sv_GW at 900 eV": null}, "error_in_%": {"Al and W at 400 eV": -73.3, "Al and W_sv at 400 eV": -52.9}}, {"distance_Å": 1.0, "all_electrons_eV": 112.3, "VASP_eV": {"Al and W at 400 eV": 37.0, "Al and W_sv at 400 eV": 61.17, "Al_sv_GW and W_sv_GW at 900 eV": 112.3}, "error_in_%": {"Al and W at 400 eV": -67.0, "Al and W_sv at 400 eV": -45.5, "Al_sv_GW and W_sv_GW at 900 eV": 0.0}}, {"distance_Å": 1.1, "all_electrons_eV": 71.44, "VASP_eV": {"Al and W at 400 eV": 29.49, "Al and W_sv at 400 eV": 45.7, "Al_sv_GW and W_sv_GW at 900 eV": 74.52}, "error_in_%": {"Al and W at 400 eV": -58.7, "Al and W_sv at 400 eV": -36.0, "Al_sv_GW and W_sv_GW at 900 eV": 4.3}}, {"distance_Å": 1.2, "all_electrons_eV": 45.47, "VASP_eV": {"Al and W at 400 eV": 23.2, "Al and W_sv at 400 eV": 33.75, "Al_sv_GW and W_sv_GW at 900 eV": 46.9}, "error_in_%": {"Al and W at 400 eV": -49.0, "Al and W_sv at 400 eV": -25.8, "Al_sv_GW and W_sv_GW at 900 eV": 3.1}}, {"distance_Å": 1.3, "all_electrons_eV": 29.08, "VASP_eV": {"Al and W at 400 eV": 17.69, "Al and W_sv at 400 eV": 24.27, "Al_sv_GW and W_sv_GW at 900 eV": 29.75}, "error_in_%": {"Al and W at 400 eV": -39.2, "Al and W_sv at 400 eV": -16.5, "Al_sv_GW and W_sv_GW at 900 eV": 2.3}}, {"distance_Å": 1.4, "all_electrons_eV": 18.6, "VASP_eV": {"Al and W at 400 eV": 12.88, "Al and W_sv at 400 eV": 16.84, "Al_sv_GW and W_sv_GW at 900 eV": 18.97}, "error_in_%": {"Al and W at 400 eV": -30.7, "Al and W_sv at 400 eV": -9.5, "Al_sv_GW and W_sv_GW at 900 eV": 2.0}}, {"distance_Å": 1.5, "all_electrons_eV": 11.63, "VASP_eV": {"Al and W at 400 eV": 8.814, "Al and W_sv at 400 eV": 11.09, "Al_sv_GW and W_sv_GW at 900 eV": 11.86}, "error_in_%": {"Al and W at 400 eV": -24.2, "Al and W_sv at 400 eV": -4.7, "Al_sv_GW and W_sv_GW at 900 eV": 1.9}}, {"distance_Å": 1.6, "all_electrons_eV": 6.849, "VASP_eV": {"Al and W at 400 eV": 5.49, "Al and W_sv at 400 eV": 6.736, "Al_sv_GW and W_sv_GW at 900 eV": 6.972}, "error_in_%": {"Al and W at 400 eV": -19.8, "Al and W_sv at 400 eV": -1.6, "Al_sv_GW and W_sv_GW at 900 eV": 1.8}}, {"distance_Å": 1.8, "all_electrons_eV": 1.256, "VASP_eV": {"Al and W at 400 eV": 0.943, "Al and W_sv at 400 eV": 1.27, "Al_sv_GW and W_sv_GW at 900 eV": 1.281}}, {"distance_Å": 2.0, "all_electrons_eV": -1.322, "VASP_eV": {"Al and W at 400 eV": -1.396, "Al and W_sv at 400 eV": -1.313, "Al_sv_GW and W_sv_GW at 900 eV": -1.32}}, {"distance_Å": 2.2, "all_electrons_eV": -2.369, "VASP_eV": {"Al and W at 400 eV": -2.383, "Al and W_sv at 400 eV": -2.357, "Al_sv_GW and W_sv_GW at 900 eV": -2.367}}]}, "run_times": ["a free atom's levels in PySCF, in r²SCAN and then Hartree–Fock, to choose its frozen core, 2 runs (1 atoms): 2 to 18 s each on 16 vCPUs (AMD EPYC).", "all-electron runs of a free atom in PySCF: a search of its configurations in r²SCAN, and then LDA, PBE0, ωB97M-V, Hartree–Fock, MP2 and CCSD(T), 2 runs (1 atoms): 7 to 366 s each on 16 vCPUs (AMD EPYC, Intel Xeon).", "all-electron runs of the pair at each distance in PySCF: a search of its configurations in r²SCAN, and then LDA, PBE0, ωB97M-V, Hartree–Fock, MP2 and CCSD(T) (2 atoms): 5,082 s on 32 vCPUs (AMD EPYC).", "a search of the pair's configurations, in all-electron Hartree–Fock in PySCF (2 atoms): 3,174 s on 16 vCPUs (AMD EPYC).", "all-electron runs of a free atom in PySCF, from each high-spin filling of its s and d orbitals: r²SCAN, LDA, PBE0, ωB97M-V, Hartree–Fock, MP2 and CCSD(T) (1 atoms): 236 s on 16 vCPUs (Intel Xeon).", "all-electron r²SCAN single points without spin in PySCF, of the pair and its atoms (2 atoms): 130 s on 16 vCPUs (AMD EPYC)."]}